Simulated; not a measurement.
{"formula": "AgPdIrO4", "space_group": "Imma", "property": "relaxed structure and formation energy", "method": {"name": "r²SCAN", "program": "Our DFT code, and our DFT code for spin–orbit coupling, in r²SCAN's locally collinear form", "known_error": "On oxides and halides in our tests, it missed measured formation enthalpies by 0.07 eV per atom and volumes by 1% on average. Its competing phases and elements may have used any of our builds. Put on one zero, their energies agreed within 0.13 meV per atom in nine of ten, but about one magnetic run in fifty ended in another state."}, "notes": ["A learned potential took the relaxation's first steps, and DFT finished it. No distortion of lower symmetry was looked for, except any that an order of spins or orbitals brings, so the crystal may be unstable against one.", "The values with spin–orbit coupling rest on a further run, with no atom moved and the spins started along c. All the others leave it out. In our tests on six compounds, our DFT code and VASP differed by 0.01 eV per atom on average in the coupling's effect on the formation energy.", "The hull is built from a list of measured and predicted phases of these elements, in the same method. Most of those were relaxed by a learned potential and then loosely by DFT, which in a few left the potential's cell as it was.", "In our tests the cohesive energies of 22 transition metals missed by 0.4 eV per atom on average, and a compound carries its elements' errors in proportion.", "The states at the Fermi level are averaged over about 0.1 eV.", "A label such as O1 counts that element's sites, in the structure's order.", "The formation energy is relative to fcc Ag, fcc Pd (ferromagnetic in r²SCAN, unlike the real metal; the moments lower that metal by about 10 meV per Pd atom), fcc Ir and O₂ molecules.", "Our list of phases has no other structure of this formula, so none was compared.", "Without a U, r²SCAN can turn an insulating oxide or halide with moments into a metal.", "r²SCAN can give a metal moments that are too large, or that the real one lacks, and can choose the wrong order."], "caution": "Some of these results are doubtful; see the notes after them.", "values": {"formation_energy_eV_per_atom": -0.536, "energy_above_hull_meV_per_atom": 121, "cohesive_energy_eV_per_atom": 4.17, "band_gap_eV": 0.0, "states_at_fermi_level_per_eV_per_atom": 0.39, "unenhanced_sommerfeld_coefficient_mJ_per_K2_per_mol_of_atoms": 0.91, "density_g_per_cm3": 8.57, "volume_Å3_per_atom": 13.02, "magnetic_order": "antiferromagnetic", "kind_of_order_is_decided_in_this_method": true, "net_moment_μB_per_formula_unit": 0.0, "formation_energy_with_spin_orbit_eV_per_atom": -0.559, "band_gap_with_spin_orbit_eV": 0.0, "states_at_fermi_level_with_spin_orbit_per_eV_per_atom": 0.32, "dimensions_of_bonding": 3, "is_polar": false, "nearest_neighbours_Å": {"Ir–O": 1.96, "Pd–O": 2.04, "Ag–O": 2.26}, "neighbours": {"Ag": "4 O (2 at 2.26 and 2 at 2.34 Å) [AgO₄, with angles of 86, 96 and 119°]", "Pd": "6 O (4 at 2.04 and 2 at 2.94 Å) and 2 Pd at 2.76 Å [PdO₄ square, angles 80 to 100°]", "Ir": "6 O (4 at 1.96 and 2 at 1.98 Å) [IrO₆ octahedron, angles 76 to 104°]", "O1": "1 Ir at 1.98 Å, 2 Pd at 2.04 Å and 1 Ag at 2.34 Å", "O2": "2 Ir at 1.96 Å (102° apart), 1 Ag at 2.26 Å and 1 Pd at 2.94 Å"}, "shortest_distances_of_other_pairs_Å": {"Ir–Ir": 3.06, "Ag–Ag": 3.22, "Pd–Ir": 3.4, "Ag–Pd": 3.45, "Ag–Ir": 3.67}, "lowest_mixture_of_other_formulas": [{"formula": "AgPdO2", "space_group": "P2/m", "share_of_atoms": 0.571, "formation_energy_eV_per_atom": -0.437, "structure_is_from": "the Materials Project"}, {"formula": "IrO2", "space_group": "P4_2/mnm", "share_of_atoms": 0.429, "formation_energy_eV_per_atom": -0.949, "structure_is_from": "the Materials Project"}], "energy_above_that_mixture_meV_per_atom": 121}, "structure": {"cell": {"a": 5.517, "b": 6.111, "c": 10.813}, "sites": [["Ag", "4e", 0, 0.25, 0.6735], ["Pd", "4c", 0.25, 0.25, 0.25], ["Ir", "4a", 0, 0, 0], ["O", "8h", 0, 0.0354, 0.182], ["O", "8i", 0.2192, 0.25, 0.9789]], "relaxed_in": "r²SCAN", "before_relaxation": {"source": "a calculated one from the Alexandria database", "space_group": "Imma", "cell": {"a": 5.6, "b": 6.194, "c": 10.971}, "sites": [["Ag", "4e", 0, 0.25, 0.6728], ["Pd", "4c", 0.25, 0.25, 0.25], ["Ir", "4a", 0, 0, 0], ["O", "8h", 0, 0.0353, 0.1819], ["O", "8i", 0.218, 0.25, 0.9785]]}}, "notes_on_the_results": {"notes": ["Through its 4 O, Ag shares corners with 6 Pd and 6 Ir. Through its 6 O, Pd shares edges with 2 Pd and 4 Ir, and corners with 6 Ag. Through its 6 O, Ir shares edges with 4 Pd and 2 Ir, and corners with 6 Ag.", "The moments vanish in a run with spin–orbit coupling, so the magnetic order that is given may exist only without it.", "The run with the coupling was started afresh, and also from larger moments. The starts ended within 0.1 meV per atom of each other, and the first is given.", "With spin–orbit coupling, Ir's spin density can point many ways within each atom, and r²SCAN has no unique form for that. The run with it takes the locally collinear form, which follows the spin's direction at each point. The gap and Ir's spin can depend strongly on that choice, and on the code. The projected form, which is our DFT code's default and takes only the spin along one axis, tends to give narrower gaps, and the multicollinear form wider ones. None is known to be the most accurate. We haven't tested this form's energies or densities of states against another code."]}, "run_times": {"relaxation_and_ground_state": ["The learned potential PET-MAD, first guess at the structure, which DFT may not use (14 atoms): 9 s on 4 vCPUs (AMD EPYC).", "Our DFT code, r²SCAN single point, 7 runs (14 atoms): from 13 s (120 k-points, light settings) to 34 s (72 k-points, spin-polarised) on 4 vCPUs (Intel Xeon), summing to 2.6 min.", "Our DFT code, r²SCAN single point, 7 runs: from 11 s (14 atoms, 576 k-points) to 71 s (28 atoms, 288 k-points, spin-polarised) on 16 vCPUs, summing to 2.7 min.", "Our DFT code, r²SCAN relaxation, 3 runs (spin-polarised): from 41 s (14 atoms, 240 k-points, 6 steps) to 2.2 min (28 atoms, 288 k-points, 4 steps) on 16 vCPUs (Intel Xeon), summing to 3.7 min.", "Our DFT code, r²SCAN single point with band energies (28 atoms, 288 k-points, bands at 133 k-points, spin-polarised): 1.9 min on 16 vCPUs (Intel Xeon).", "Our DFT code, r²SCAN single point (28 atoms, 64 k-points, with the density of states on a finer mesh, spin-polarised): 1.7 min on 16 vCPUs (Intel Xeon).", "Our DFT code, r²SCAN+SOC single point, 2 runs (28 atoms, 64 k-points, with the density of states on a finer mesh): 9.4 to 12 min each on 16 vCPUs (Intel Xeon).", "Together these used 8.5 vCPU-hours."]}}